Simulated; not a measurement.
{"formula": "Mg2Ir5SnSi2", "space_group": "P4/mbm", "property": "Bader charges", "method": {"name": "r²SCAN, with Bader's analysis of the density", "program": "our DFT code", "known_error": "In our tests on over 100 crystals, our DFT code's and VASP's mean charges of an element differed by 0.01 e in the median, and by about 0.3 e at most, in perchlorates, where our DFT code's match a calculation with all the electrons."}, "notes": ["Sites are numbered by element in the order of the structure's list, and are given only where an element's atoms differ by 0.05 e or more.", "A Bader charge is not an oxidation state: in a salt it's usually smaller, and in an alloy it also counts how the atoms share the space.", "Our own script averages the atoms' charges, and gives any maximum of the density on a bond between two like atoms of a non-metal or metalloid to those atoms.", "Electrons between the atoms, as in an electride, count as an atom's unless the density has a maximum there.", "The values leave out spin–orbit coupling."], "structure": {"cell": {"a": 9.451, "c": 3.461}, "sites": [["Mg", "4g", 0.1722, 0.6722, 0], ["Ir", "2c", 0, 0.5, 0.5], ["Ir", "8j", 0.074, 0.2109, 0.5], ["Sn", "2a", 0, 0, 0], ["Si", "4g", 0.3735, 0.8735, 0]], "relaxed_in": "r²SCAN", "starting_structure": "a calculated one from the Alexandria database"}, "values": {"mean_charges_e": {"Mg": 1.68, "Ir": -1.4, "Sn": 0.83, "Si": 1.4}, "charges_of_unlike_sites_e": {"Ir1": -1.53, "Ir2": -1.36}, "mean_basin_volumes_Å3": {"Mg": 5.5, "Ir": 22.3, "Sn": 15.2, "Si": 8.4}}, "ground_state": {"method": "r²SCAN", "program": "our DFT code", "energy_above_hull_meV_per_atom": 37, "magnetic_order": "none"}, "run_times": {"this_property": ["Our DFT code, r²SCAN single point with Bader charges (20 atoms, 288 k-points): 50 s on 16 vCPUs (Intel Xeon)."]}}